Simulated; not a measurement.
{"title": "Infrared bands before and after a step. First ligand exchange, on α-cristobalite SiO₂(101) with 4.9 NH₂ per nm²: SiMe₃(NMe₂) binds at N–H and loses NMe₂ as HNMe₂", "sort": "first ligand exchange", "process": "Steps of this sort occur in an inhibitor's adsorption for area-selective deposition. These molecules and this surface are one of many combinations that were calculated for comparison, and need not be a working process.", "equation": "N–H* + SiMe₃(NMe₂) → N–SiMe₃* + HNMe₂", "notation": "A star marks what is bound to the surface. Me is methyl and NMe₂ is dimethylamido.", "surface": "α-cristobalite SiO₂(101) with 4.9 NH₂ per nm²", "molecules": ["SiMe₃(NMe₂), (dimethylamino)trimethylsilane (DMATMS)", "HNMe₂, dimethylamine"], "series": [{"series": "on several surfaces: SiMe₃(NMe₂) binds at X–H and loses NMe₂ as HNMe₂", "what_changes": "the surface", "here": "α-cristobalite SiO₂(101) with 4.9 NH₂ per nm²"}, {"series": "on α-cristobalite SiO₂(101) with 4.9 NH₂ per nm²: a precursor of Si binds at N–H and loses NMe₂ as HNMe₂", "what_changes": "the rest of the precursor", "here": "SiMe₃(NMe₂)"}], "method": {"structures": "The slab was cut from the bulk crystal, with two sheets of tetrahedra. Its lowest layers are held at the bulk's places, and their cut bonds are capped with H. Its top was annealed with the learned potential PET-MAD-S 1.6, and r²SCAN+rVV10 then chose among several forms. The cell has r²SCAN+rVV10's own lattice constants. Its top sheet keeps the crystal's tilts. In r²SCAN+rVV10 another pattern of tilts is lower, by 9 meV for each NH₂. A learned potential (or in a few steps a rule) proposed the step's product, and r²SCAN+rVV10 in our DFT code relaxed it and the surface before the step. Lower forms may exist. The periodic cell is 12.86 by 12.86 Å at 99°, with about 10 Å of vacuum along z. For this record each method relaxed all but the 40 held atoms again, in that same cell, by our quasi-Newton optimiser on VASP's forces, to 0.015 eV/Å unless a doubt says otherwise.", "dft": "Plane-wave PAW DFT in VASP 6.6.1, with a cutoff of 520 eV, the Γ point alone, Gaussian smearing of 0.01 eV, a dipole correction, and no spin unless a note says so. A value is r²SCAN+rVV10's unless it names another method.", "vibrations": "Each method's force constants are from central differences of its forces, at ±0.03 Å, or ±0.015 Å for an H on C, N, O, F or another H. Only the atoms whose positions are listed move: the added and the reacting groups, some other groups whose bond to H the step stretches, shortens or turns, and some of the atoms that hold them. The others are held in place, and atoms that a translation of the slab relates share their constants.", "bands": "A band gathers nearby modes with one assignment, and gives their summed intensity and their mean wavenumber, weighted by the intensities of r²SCAN+rVV10's modes. Another method's modes, and those with every moving H replaced by D, are matched by overlap, and left out where that is poor. Modes under 300 cm⁻¹ aren't given, nor the slab's own, nor most that are dark because like groups move out of phase. A band's coupling is the kinetic energy that the held neighbours would have as free masses, as a share of its own. It's stated from 4%, where the band is less sure, and the band is left out from 8%, or from 30% for a ligand's own motion. Some that are given still lie among the slab's own phonons, and would mix with them.", "assignments": "Our code makes the assignments, by each bond's share of the potential energy and the bends' kinetic energies. Shares are rough for bends, and for bonds in a ring or a bridge, so a name with a share under half is unsure too. “On” lists a group's bonded neighbours, and a dash says nothing of a bond's order. Symmetric and antisymmetric compare a bridge's bonds to like atoms, and otherwise the like bonds of the atom that is named first. A skeletal bend changes the directions of the named atom's bonds to heavy atoms. Its share is scaled down above 1100 cm⁻¹, where such motion is mostly recoil. A group is called hydrogen-bonded if its H points towards a C, N, O or F within 2.2 Å, and weakly so within 2.6 Å. Those limits are 2.3 and 2.9 Å for a heavier chalcogen or halogen, and 1.8 and 2.05 Å for a hydride. A force constant is the Cartesian one between the bond's two atoms, along the bond, and not a valence one.", "intensities": "An intensity is the usual double-harmonic one, per mole of cells, for only the named directions of the field. The normal one is from the slope of the whole cell's dipole, so it includes the slab's screening, and is that for a field in the vacuum. That slope is found from the forces in fields of ±0.1 V/Å in PBEsol, and otherwise from the displacements. The in-plane one sums both directions, from PBEsol's Born charges by perturbation theory, with no dipole correction. These are rough on so few k-points, and what their sum misses zero by is taken off the slab's own heavy atoms. ", "anharmonicity": "“With anharmonicity” is an estimate for stretches of H, which takes each bond as a Morse oscillator whose exponent is from DFT's forces at ±0.06 Å, with one exponent for all of a carbon's H. It's rough for hydrogen-bonded groups."}, "known_errors": ["Against 27 measured bands of groups on oxides and nitrides, mostly as powders or films, r²SCAN+rVV10's wavenumbers (with anharmonicity for stretches of H, and otherwise harmonic) are a median 1.5% off, or 27 cm⁻¹, with 11 too high. 25 are within 6%, and the worst is 9% off. Of 24 differences of 20 cm⁻¹ or more between like bands, 19 have the right sign, and their median error is 60%. 2 more measured bands couldn't be matched with a calculated one. 1 hadn't finished, and couldn't turn the verdict. That missed our marks, which were a median of 2.5%, nine in ten within 6%, four signs in five, and differences to 50%.", "Intensities weren't checked on surfaces. In 21 measured bands of 8 small gases, r²SCAN+rVV10's are a median 18% off, and lie between 0.7 and 1.6 times the measured ones, which are themselves unsure by 10 to 20%.", "On 10 structures, letting one more shell of atoms move moved the bands above 1200 cm⁻¹ by a median of under 0.1% (at most 0.9%), and moved or split the lower ones by a median 0.7% (at most 7.4%). The former's intensities of over 10 km/mol changed by a median of under 1% (at most 87%).", "On 10 structures, a cutoff of 800 eV with finer grids (or on a metal a finer k-mesh and semicore shells) moved the bands above 1200 cm⁻¹ by a median 0.4% (at most 0.9%), and moved or split the lower ones by a median 0.2% (at most 2.1%). The former's intensities of over 10 km/mol changed by a median 3% (at most 25%).", "Wavenumbers are unscaled, and are for this one structure at rest, with its periodic images moving in phase. Overtones, Fermi resonances, line widths, temperature, other conformers and sites, and coupling to groups that are held are all left out."], "before_the_step": {"moving_atoms": "SiNH₂", "modes_given": "5 of 12", "bands": [{"assignment": "antisymmetric N–H stretch of weakly hydrogen-bonded NH₂ on Si", "at": "N112", "modes": 1, "harmonic_per_cm": {"r²SCAN+rVV10": 3609, "rev-vdW-DF2": 3500, "PBEsol": 3513}, "with_anharmonicity_per_cm": 3452, "harmonic_with_D_per_cm": 2655, "bond_Å": {"r²SCAN+rVV10": 1.009, "rev-vdW-DF2": 1.019, "PBEsol": 1.021}, "force_constant_eV_per_Å2": 42.6}, {"assignment": "symmetric N–H stretch of weakly hydrogen-bonded NH₂ on Si", "at": "N112", "modes": 1, "harmonic_per_cm": {"r²SCAN+rVV10": 3460, "rev-vdW-DF2": 3339, "PBEsol": 3281}, "with_anharmonicity_per_cm": 3297, "harmonic_with_D_per_cm": 2509, "normal_intensity_km_per_mol": {"r²SCAN+rVV10": 1.0, "rev-vdW-DF2": 0.6, "PBEsol": 0.1}, "bond_Å": {"r²SCAN+rVV10": 1.015, "rev-vdW-DF2": 1.026, "PBEsol": 1.031}, "force_constant_eV_per_Å2": 40.8, "hydrogen_bond": "2.47 Å from H to N"}, {"assignment": "scissor of NH₂ on Si", "at": "N112", "modes": 1, "harmonic_per_cm": {"r²SCAN+rVV10": 1562, "rev-vdW-DF2": 1519, "PBEsol": 1502}, "harmonic_with_D_per_cm": 1171}, {"assignment": "rock of NH₂ on Si", "at": "N112", "modes": 1, "harmonic_per_cm": {"r²SCAN+rVV10": 914, "rev-vdW-DF2": 907, "PBEsol": 917}, "harmonic_with_D_per_cm": 764, "normal_intensity_km_per_mol": {"r²SCAN+rVV10": 0.1, "rev-vdW-DF2": 0.2, "PBEsol": 0.0}}, {"assignment": "Si–N stretch of NH₂ on Si", "at": "N112", "modes": 1, "harmonic_per_cm": {"r²SCAN+rVV10": 887, "rev-vdW-DF2": 860, "PBEsol": 863}, "harmonic_with_D_per_cm": 840, "bond_Å": {"r²SCAN+rVV10": 1.706, "rev-vdW-DF2": 1.719, "PBEsol": 1.718}, "force_constant_eV_per_Å2": 22.6}], "strongest_left_out_for_their_coupling": ["wag of NH₂ on Si"], "agreement": "rev-vdW-DF2's wavenumbers lie a mean 2.6% below r²SCAN+rVV10's, and it agrees on the order of 2 of 2 pairs of bands 20 to 200 cm⁻¹ apart. PBEsol's wavenumbers lie a mean 2.8% below r²SCAN+rVV10's, and it agrees on the order of 2 of 2 pairs of bands 20 to 200 cm⁻¹ apart.", "positions_Å": "Si84 -0.29 5.92 11.54; N112 -0.55 5.17 13.05; H116 -1.52 5.07 13.31; H120 0.02 5.46 13.84"}, "after_the_step": {"moving_atoms": "Si₂C₃H₁₀N", "modes_given": "31 of 48", "bands": [{"assignment": "N–H stretch of weakly hydrogen-bonded NH on two Si", "at": "N112", "modes": 1, "harmonic_per_cm": {"r²SCAN+rVV10": 3402, "rev-vdW-DF2": 3280, "PBEsol": 3199}, "with_anharmonicity_per_cm": 3232, "harmonic_with_D_per_cm": 2487, "bond_Å": {"r²SCAN+rVV10": 1.022, "rev-vdW-DF2": 1.032, "PBEsol": 1.04}, "force_constant_eV_per_Å2": 38.8, "hydrogen_bond": "2.42 Å from H to N"}, {"assignment": "antisymmetric C–H stretch of CH₃ on Si", "at": "C122 C126 C130", "modes": 6, "harmonic_per_cm": {"r²SCAN+rVV10": 3095, "rev-vdW-DF2": 3008, "PBEsol": 3035}, "range_per_cm": [3090, 3103], "with_anharmonicity_per_cm": 2968, "harmonic_with_D_per_cm": 2289, "normal_intensity_km_per_mol": {"r²SCAN+rVV10": 23, "rev-vdW-DF2": 21, "PBEsol": 14}, "in_plane_intensity_km_per_mol": {"PBEsol": 41}, "bond_Å": {"r²SCAN+rVV10": 1.094, "rev-vdW-DF2": 1.103, "PBEsol": 1.104}, "force_constant_eV_per_Å2": 30.0}, {"assignment": "symmetric C–H stretch of CH₃ on Si", "at": "C122 C126 C130", "modes": 3, "harmonic_per_cm": {"r²SCAN+rVV10": 3009, "rev-vdW-DF2": 2928, "PBEsol": 2944}, "range_per_cm": [3006, 3011], "with_anharmonicity_per_cm": 2881, "harmonic_with_D_per_cm": 2161, "normal_intensity_km_per_mol": {"r²SCAN+rVV10": 7.1, "rev-vdW-DF2": 7.6, "PBEsol": 6.0}, "in_plane_intensity_km_per_mol": {"PBEsol": 16}, "bond_Å": {"r²SCAN+rVV10": 1.094, "rev-vdW-DF2": 1.103, "PBEsol": 1.104}, "force_constant_eV_per_Å2": 30.0}, {"assignment": "antisymmetric deformation of CH₃ on Si", "at": "C122 C126 C130", "modes": 6, "harmonic_per_cm": {"r²SCAN+rVV10": 1449, "rev-vdW-DF2": 1409, "PBEsol": 1385}, "range_per_cm": [1432, 1457], "harmonic_with_D_per_cm": 1045, "normal_intensity_km_per_mol": {"r²SCAN+rVV10": 3.9, "rev-vdW-DF2": 3.7, "PBEsol": 4.6}, "in_plane_intensity_km_per_mol": {"PBEsol": 11}}, {"assignment": "umbrella of CH₃ on Si", "at": "C122 C126 C130", "modes": 3, "harmonic_per_cm": {"r²SCAN+rVV10": 1256, "rev-vdW-DF2": 1227, "PBEsol": 1199}, "range_per_cm": [1251, 1266], "by_field_per_cm": {"normal": 1262, "in_plane": 1255}, "harmonic_with_D_per_cm": 1000, "normal_intensity_km_per_mol": {"r²SCAN+rVV10": 25, "rev-vdW-DF2": 22, "PBEsol": 46}, "in_plane_intensity_km_per_mol": {"PBEsol": 140}}, {"assignment": "bend of NH on two Si", "at": "N112", "modes": 1, "harmonic_per_cm": {"r²SCAN+rVV10": 1219, "rev-vdW-DF2": 1196, "PBEsol": 1214}}, {"assignment": "antisymmetric Si–N stretch of NH on two Si", "at": "N112", "modes": 1, "harmonic_per_cm": {"r²SCAN+rVV10": 965, "rev-vdW-DF2": 933, "PBEsol": 948}, "bond_Å": {"r²SCAN+rVV10": 1.714, "rev-vdW-DF2": 1.726, "PBEsol": 1.724}, "force_constant_eV_per_Å2": 20.6}, {"assignment": "rock of CH₃ on Si", "at": "C122 C126 C130", "share_percent": 72, "modes": 3, "harmonic_per_cm": {"r²SCAN+rVV10": 865, "rev-vdW-DF2": 846, "PBEsol": 836}, "range_per_cm": [848, 882], "harmonic_with_D_per_cm": 758}, {"assignment": "rock of CH₃ on Si", "at": "C122 C126 C130", "share_percent": 57, "modes": 2, "harmonic_per_cm": {"r²SCAN+rVV10": 776, "rev-vdW-DF2": 760, "PBEsol": 750}, "range_per_cm": [759, 785]}, {"assignment": "antisymmetric Si–C stretch of CH₃ on Si", "at": "C126", "share_percent": 34, "mixed_with": "symmetric Si–N stretch of NH on two Si (26%)", "modes": 1, "harmonic_per_cm": {"r²SCAN+rVV10": 723, "rev-vdW-DF2": 706, "PBEsol": 711}, "normal_intensity_km_per_mol": {"r²SCAN+rVV10": 0.0, "rev-vdW-DF2": 0.0, "PBEsol": 0.1}, "bond_Å": {"r²SCAN+rVV10": 1.869, "rev-vdW-DF2": 1.88, "PBEsol": 1.875}, "force_constant_eV_per_Å2": 14.8}, {"assignment": "rock of CH₃ on Si", "at": "C122 C126 C130", "share_percent": 71, "mixed_with": "antisymmetric Si–C stretch of CH₃ on Si (22%)", "modes": 2, "harmonic_per_cm": {"r²SCAN+rVV10": 686, "rev-vdW-DF2": 673, "PBEsol": 665}, "range_per_cm": [663, 693], "harmonic_with_D_per_cm": 540}, {"assignment": "antisymmetric Si–C stretch of CH₃ on Si", "at": "C122 C130", "share_percent": 50, "mixed_with": "rock of CH₃ on Si (23%); motion of the slab's own bonds (20%)", "coupling_percent": 12, "modes": 1, "harmonic_per_cm": {"r²SCAN+rVV10": 681, "rev-vdW-DF2": 666, "PBEsol": 667}, "normal_intensity_km_per_mol": {"r²SCAN+rVV10": 0.5, "rev-vdW-DF2": 0.2, "PBEsol": 1.6}, "bond_Å": {"r²SCAN+rVV10": 1.87, "rev-vdW-DF2": 1.882, "PBEsol": 1.875}, "force_constant_eV_per_Å2": 14.6}, {"assignment": "symmetric Si–C stretch of CH₃ on Si", "at": "C122 C126 C130", "share_percent": 65, "mixed_with": "bend of NH on two Si (19%)", "coupling_percent": 12, "modes": 1, "harmonic_per_cm": {"r²SCAN+rVV10": 611, "rev-vdW-DF2": 606}, "harmonic_with_D_per_cm": 542, "bond_Å": {"r²SCAN+rVV10": 1.869, "rev-vdW-DF2": 1.881, "PBEsol": 1.874}, "force_constant_eV_per_Å2": 14.7}], "strongest_left_out_for_their_coupling": ["bend of NH on two Si", "skeletal bend at Si on three C and N"], "agreement": "rev-vdW-DF2's wavenumbers lie a mean 2.4% below r²SCAN+rVV10's, and it agrees on the order of 18 of 18 pairs of bands 20 to 200 cm⁻¹ apart. PBEsol's wavenumbers lie a mean 2.9% below r²SCAN+rVV10's, and it agrees on the order of 13 of 14 pairs of bands 20 to 200 cm⁻¹ apart."}, "difference_spectrum": {"about": "r²SCAN+rVV10's harmonic spectrum of the moving groups alone, after the step less before, for a field along the normal, with Gaussian lines 20 cm⁻¹ wide at half height. These are its largest peaks above 1030 cm⁻¹ that come from the bands given, each as the km/mol of one line of the same height. A band that only shifts makes a loss beside a gain, though one of the two can be too low or too weak to be listed. Gases aren't included. Nor are any groups that were held, whose intensities can change by as much or more, as an adsorbate screens or turns them.", "peaks": [{"per_cm": 3609, "mostly": "antisymmetric N–H stretch of weakly hydrogen-bonded NH₂ on Si"}, {"per_cm": 3460, "loss": 1.0, "mostly": "symmetric N–H stretch of weakly hydrogen-bonded NH₂ on Si"}, {"per_cm": 3402, "mostly": "N–H stretch of weakly hydrogen-bonded NH on two Si"}, {"per_cm": 3096, "gain": 22, "mostly": "antisymmetric C–H stretch of CH₃ on Si"}, {"per_cm": 3011, "gain": 7.0, "mostly": "symmetric C–H stretch of CH₃ on Si"}, {"per_cm": 1562, "mostly": "scissor of NH₂ on Si"}, {"per_cm": 1454, "gain": 3.2, "mostly": "antisymmetric deformation of CH₃ on Si"}, {"per_cm": 1262, "gain": 23, "mostly": "umbrella of CH₃ on Si"}, {"per_cm": 1219, "mostly": "bend of NH on two Si"}], "held_groups": "By PBEsol's forces in fields of ±0.1 V/Å, and with each bond as a local mode, the held bonds' stretches' summed normal intensity goes from 57 to 54 km/mol for 14 N–H."}, "run_times": ["r²SCAN+rVV10 relaxation in VASP, after a rough warm-up in PBEsol, 2 runs (120 to 132 atoms): 516 to 840 s each on 32 vCPUs (AMD EPYC).", "r²SCAN+rVV10 force constants and dipole derivatives by finite differences in VASP, after a rough warm-up in PBEsol, 6 runs (120 to 132 atoms): 1,761 to 7,199 s each on 32 vCPUs (AMD EPYC, Intel Xeon).", "rev-vdW-DF2 relaxation in VASP, after a rough warm-up in PBEsol, 2 runs (120 to 132 atoms): 842 to 1,186 s each on 16 vCPUs (AMD EPYC, Intel Xeon).", "rev-vdW-DF2 force constants and dipole derivatives by finite differences in VASP, after a rough warm-up in PBEsol, 4 runs (120 to 132 atoms): 1,271 to 6,673 s each on 16 vCPUs (AMD EPYC).", "PBEsol relaxation in VASP, after a rough warm-up in PBEsol, 2 runs (120 to 132 atoms): 527 to 804 s each on 16 vCPUs (AMD EPYC).", "PBEsol force constants and dipole derivatives by finite differences in VASP, after a rough warm-up in PBEsol, 4 runs (120 to 132 atoms): 831 to 3,230 s each on 16 vCPUs (AMD EPYC, Intel Xeon).", "PBEsol Born charges by perturbation theory in VASP, after a rough warm-up in PBEsol, 2 runs (120 to 132 atoms): 3,342 to 4,242 s each on 16 vCPUs (AMD EPYC).", "PBEsol forces in two fields along the normal in VASP, after a rough warm-up in PBEsol, 2 runs (120 to 132 atoms): 333 to 409 s each on 16 vCPUs (AMD EPYC)."]}